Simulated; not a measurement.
{"molecule": "SiH(NsBu2)", "what": "The cross section and rate for the ionisation of (di-sec-butylamido)hydridosilicon by electrons, with its polarisability, in the gas", "formula": "C8H19NSi", "ligands": {"NsBu2": "di-sec-butylamido"}, "about": "Each species is calculated as one molecule in vacuum, in its lowest form found. Molecules are chosen to fill series, and some have never been made.", "series": ["The ions of SiHX, in the gas", "The ions of SiHₙ(NsBu2), in the gas"], "method": {"structure": "The lowest form found of the neutral, a singlet, from starts that the learned potential OrbMol-v2 proposed. It was relaxed in ωB97X-D3(BJ), in PySCF.", "cross_section": "The binary-encounter-Bethe (BEB) model of Kim and Rudd (Phys. Rev. A 50, 3954), a formula with no fitted constant, on the binding and kinetic energies of Hartree–Fock orbitals from PySCF 2.15.1. Those are in def2-TZVP. The level with the largest share (96%) of the orbital that ωB97X-D3(BJ)'s ion lacks is moved to ωB97M-V's vertical ionisation energy, as is any that lies above that, and the others keep Hartree–Fock's energies, which are often too deep. The rates depend strongly on those levels, so they're rougher than the peak. It's the total over all the ions that a collision gives, but leaves out excitation followed by autoionisation. Orbitals of like energies are listed together. Atoms beyond Ne have that basis uncontracted, and SBKJC core potentials, after Huo and Kim (Chem. Phys. Lett. 319, 576). Ionisation from those cores is left out.", "on_G₀W₀'s_levels": "The same sum, on ωB97X-D3(BJ)'s orbitals in that basis, with their binding energies from PySCF's G₀W₀ (density-fitted, by analytic continuation), and with no level moved. Each estimates a band of the photoelectron spectrum, without spin–orbit coupling, though beyond about 20 eV a real band often breaks up into satellites. Levels that DFT puts deeper than 40 eV only keep DFT's energies, and are marked so. A level's make-up is Löwdin's, in the free atoms' orbitals.", "dipole_and_polarisability": "ωB97M-V without its VV10 term, in PySCF, with all electrons in x2c-TZVPPall and diffuse functions. The polarisability is the electronic part alone, from the dipole in small static fields."}, "checks_against_measurements": ["On 13 measured peak cross sections of main-group molecules (etchants, CO2 and halides of Si, Ga, Ge and Sn), BEB on Hartree–Fock's levels is off by a mean of 1.54 Å² (20.6%), and it misses the limits that were set beforehand (20% in values, 50% in their differences, and 85% of those with the right sign). Its mean signed error is -9.8%, and its largest is 3.71 Å². Its differences between related molecules are 38% off, and 10 of the 11 that are clearly not zero have the right sign. On those 13, BEB on G₀W₀'s levels is off by 22.7%, and misses the limits too. On 7 more (alcohols, oxides of nitrogen and C2H2), which are too few to judge, the two are off by 12.5% and 20.6%, or 16.1% and 19.5% with a rough value for SiMe4.", "The rates, and the cross sections away from the peak, aren't checked.", "On 240 measured photoelectron bands up to 20 eV, of 50 small closed-shell molecules with no metal (matched in order), G₀W₀ is off by a mean of 0.24 eV (1.6%) and at most 1.0 eV, which passes the limit of 3% that was set beforehand. On 58 measured first bands of closed shells, many with heavy atoms, G₀W₀ is off by a mean of 0.15 eV (1.3%) and at most 0.5 eV, which passes the limit of 3% that was set beforehand. Radicals' aren't checked.", "On 16 measured polarisabilities (of hydrides, halides, three metallocenes and OsO4), ωB97M-V is off by a mean of 0.31 Å³ (3.6%), which passes the limit of 6% that was set beforehand, as do its trends. It had no case like this one, so this counts as unchecked."], "vertical_ionisation_energy_eV": {"ωB97M-V": 8.13, "PBE0-D3(BJ)": 7.92, "r²SCAN-D4": 7.79, "B2GP-PLYP-D3(BJ)": 7.97}, "Hartree–Fock_orbitals_[binding_eV,kinetic_eV,electrons]": [[8.5, 14.2, 2, "moved to the ionisation energy"], [10.0, 41.4, 2], [11.9, 33.6, 2], [12.6, 34.3, 4], [13.2, 31.9, 4], [13.5, 32.2, 2], [13.7, 28.5, 2], [14.2, 29.0, 4], [14.7, 28.3, 4], [15.3, 26.4, 2], [16.0, 26.6, 6], [16.7, 26.3, 4], [17.5, 28.6, 2], [18.6, 27.6, 2], [20.9, 32.5, 2], [21.8, 33.2, 2], [23.7, 35.4, 4], [26.6, 36.3, 4], [28.1, 37.6, 2], [29.3, 35.7, 2], [33.0, 43.7, 2], [305.6, 435.9, 16], [423.2, 601.9, 2]], "BEB_cross_section_Å²": {"10 eV": 0.639, "12 eV": 1.5, "15 eV": 3.71, "20 eV": 9.47, "30 eV": 18.1, "50 eV": 25.1, "70 eV": 26.5, "100 eV": 25.7, "200 eV": 20.2, "500 eV": 11.7, "1000 eV": 7.08}, "its_peak": {"eV": 72, "Å²": 26.5}, "BEB_rate_coefficient_for_Maxwellian_electrons_m³_per_s": {"kT = 2 eV": {"value": 8.9e-16, "with_the_methods'_highest_and_lowest_ionisation_energies": [8.9e-16, 1.1e-15]}, "kT = 3 eV": {"value": 6e-15, "with_the_methods'_highest_and_lowest_ionisation_energies": [6e-15, 6.6e-15]}, "kT = 5 eV": {"value": 3.6e-14, "with_the_methods'_highest_and_lowest_ionisation_energies": [3.6e-14, 3.8e-14]}, "kT = 10 eV": {"value": 1.8e-13, "with_the_methods'_highest_and_lowest_ionisation_energies": [1.8e-13, 1.9e-13]}}, "on_G₀W₀'s_levels": {"G₀W₀_levels_[binding_eV,kinetic_eV,electrons,make-up]": [[8.4, 15.2, 2, "53% Si 3p, 28% Si 3s"], [9.1, 41.6, 2, "57% N 2p, 22% C 2p"], [11.1, 34.5, 2, "39% C 2p, 35% H 1s"], [11.8, 34.6, 4, "61% C 2p, 33% H 1s"], [12.3, 32.7, 4, "56% C 2p, 34% H 1s"], [12.8, 31.3, 4, "57% C 2p, 32% H 1s"], [13.3, 29.7, 4, "57% C 2p, 35% H 1s"], [13.8, 29.2, 4, "59% C 2p, 32% H 1s"], [14.3, 27.0, 2, "59% C 2p, 34% H 1s"], [14.8, 27.3, 6, "61% C 2p, 27% H 1s"], [15.5, 26.7, 4, "64% C 2p, 23% H 1s"], [16.0, 29.1, 2, "51% C 2p, 20% N 2p"], [17.0, 28.7, 2, "51% C 2p, 21% H 1s"], [18.7, 32.5, 2, "27% C 2p, 24% H 1s"], [19.5, 33.5, 2, "31% C 2p, 29% H 1s"], [21.0, 36.2, 4, "39% C 2s, 31% H 1s"], [23.3, 37.2, 4, "50% C 2s, 27% H 1s"], [24.3, 38.5, 2, "50% C 2s, 22% H 1s"], [25.4, 36.6, 2, "63% C 2s, 20% H 1s"], [27.9, 44.1, 2, "38% N 2s, 32% C 2s"], [279.7, 435.5, 16, "99% C 1s", "DFT's"], [392.2, 601.4, 2, "100% N 1s", "DFT's"]], "BEB_cross_section_Å²": {"10 eV": 0.627, "12 eV": 1.62, "15 eV": 4.71, "20 eV": 11.5, "30 eV": 21.2, "50 eV": 28.6, "70 eV": 29.8, "100 eV": 28.6, "200 eV": 22.3, "500 eV": 12.9, "1000 eV": 7.74}, "its_peak": {"eV": 70, "Å²": 29.8}, "BEB_rate_coefficient_for_Maxwellian_electrons_m³_per_s": {"kT = 2 eV": 9.8e-16, "kT = 3 eV": 7e-15, "kT = 5 eV": 4.3e-14, "kT = 10 eV": 2.1e-13}, "agreement": "Its first level, at 8.37 eV, is 3% above ωB97M-V's vertical ionisation energy. Its peak is 12% above that on Hartree–Fock's levels, and its rate at kT = 3 eV is 18% above theirs."}, "in_ωB97M-V": {"dipole_moment_D": 2.22, "mean_polarisability_Å³": 20.8}, "atoms_in_ωB97X-D3(BJ)_Å": "Si 0.000 0.000 0.000; H -0.571 -0.926 1.073; C 1.847 -0.338 4.508; C 1.581 -0.294 3.003; C 0.894 0.994 2.529; C -0.489 1.205 3.149; N 0.829 1.056 1.053; C 1.563 2.175 0.430; C 1.025 3.536 0.876; C 3.083 2.059 0.619; C 3.695 0.841 -0.067; H 0.914 -0.371 5.091; H 2.419 0.545 4.839; H 2.433 -1.232 4.775; H 2.536 -0.385 2.460; H 0.966 -1.157 2.701; H 1.531 1.830 2.859; H -1.156 0.365 2.900; H -0.942 2.131 2.765; H -0.427 1.284 4.245; H 1.366 2.084 -0.653; H 1.512 4.343 0.307; H 1.214 3.727 1.945; H -0.060 3.597 0.702; H 3.543 2.978 0.216; H 3.324 2.053 1.697; H 4.785 0.806 0.082; H 3.503 0.863 -1.153; H 3.271 -0.097 0.321", "run_times": ["ωB97X-D3(BJ) relaxations of a neutral species, with its vibrations, and its single points in four functionals and with spin–orbit coupling, and its ions at that structure, its Hartree–Fock orbitals and its dipole in small fields, in PySCF (29 atoms): 3,580 s on 16 vCPUs (Intel Xeon).", "a repeat of a neutral's Hartree–Fock orbitals, in PySCF (29 atoms): 19 s on 16 vCPUs (AMD EPYC).", "ωB97X-D3(BJ) single points of a neutral and its cation, with the neutral's Hartree–Fock orbitals and G0W0 levels, in PySCF (29 atoms): 212 s on 16 vCPUs (Intel Xeon)."]}